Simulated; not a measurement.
{"formula": "YNiSi", "space_group": "I4_1md", "property": "optical response and colour of a metal", "method": {"name": "r²SCAN", "program": "dft", "known_error": "In our tests on 21 metals, its reflectance near 633 nm missed the measured one by 4 percentage points in the median, but by 19 to 28 in copper, TiN and AuAl₂, and in an earlier test by 38 in VN."}, "notes": ["The spectrum is that of independent particles, without local fields or spin–orbit coupling. The free electrons' damping isn't calculated, but taken as 0.1 eV. The transitions between bands are smeared by 0.1 eV, and their lifetimes, which would smooth peaks and dips, are left out.", "A reflectance is a flat surface's at normal incidence, and the colour is that of its mirror reflection in daylight. They and ε are means over polarisations. The film is free-standing and has that mean ε, and the sunlight is AM1.5G. The sphere is far smaller than the wavelength, and a value for a range is a mean over photon energy.", "The lowest plasmon is taken as the first energy at which ε₁ rises through zero with an ε₂ under 2, or under 5 if that zero is sharp. The strongest peak of energy loss can lie far higher. Over 8 eV ε₁ often grazes zero, so the plasmon can be many eV wide, and another zero could have counted. Its energy hasn't been tested against measurement."], "values": {"unscreened_plasma_energy_of_free_electrons_eV": 4.14, "least_unscreened_plasma_energy_over_polarisations_eV": 4.02, "polarisation_of_plasmon_and_onset": "none, as they are those of the mean ε", "lowest_plasmon_eV": 15.33, "interband_onset_eV": null, "reflectance_percent": {"450 nm": 40, "550 nm": 60, "633 nm": 62, "650 nm": 62}, "permittivity_at_633_nm": {"ε1": -7.6, "ε2": 13}, "interband_ε2": {"0.5 eV": 53, "0.75 eV": 38, "1 eV": 35, "1.25 eV": 26, "1.5 eV": 21, "2 eV": 13, "3 eV": 4.7, "5 eV": 7.4}, "plasmonic_quality_−ε1/ε2_at_633_nm": 0.56, "colour_CIELAB": {"L*": 81, "a*": -4, "b*": 19, "C*": 19}, "sunlight_absorbed_by_an_opaque_piece_percent": 40, "daylight_through_a_10_nm_film_percent": 39, "width_of_hyperbolic_range_eV": 0.0, "absorption_of_a_small_sphere_in_water_um2_per_um3": {"400 to 700 nm": 32, "700 to 1350 nm": 5.7}, "mean_interband_ε2_from_800_to_2500_nm": 34}, "structure": {"cell": {"a": 3.997, "c": 13.545}, "sites": [["Y", "4a", 0, 0, 0], ["Ni", "4a", 0, 0, 0.4127], ["Si", "4a", 0, 0, 0.5816]], "relaxed_in": "r²SCAN", "starting_structure": "a calculated one from the Alexandria database"}, "ground_state": {"method": "r²SCAN", "program": "dft", "energy_above_hull_meV_per_atom": 0, "magnetic_order": "none"}, "notes_on_the_results": {"notes": ["The free electrons' plasma energy is 4.14 eV (4.2 across c and 4.0 along c). The mean ε₁ first rises through zero at 2.97 eV, but with an ε₂ of 4.8 that is too damped to count as a plasmon. With such a loss a zero counts only if its width is under a fifth of its energy, and this one's width is 1.20 eV. The lowest zero that is sharp, or has little loss, is the plasmon at 15.33 eV.", "Up to 8 eV, the mean ε₂ of the transitions between bands has a local peak of 9.0 at 4.1 eV. It is already over 1 at 0.3 eV, the lowest energy that is looked at, so no onset is given. A clear window, in which it stays under 1 just above the plasmon, is looked for only where the plasmon lies under 5 eV.", "At 633 nm, by axis, ε is −4.7 + 15i across c and −13 + 10i along c. Depending on the polarisation, it reflects 56% across c and 74% along c, a contrast of 18 points.", "Between 0.5 and 5 eV, a small sphere of it in water absorbs with its most prominent peak at 2.66 eV, where its cross-section for each volume is 48 μm² per μm³ and ε is −2.9 + 5.1i for the polarisation that absorbs most. The sphere's plasmon needs ε₁ near −3.5 and a small ε₂.", "From 5.70 eV to 6.85 eV, ε₁ is negative for one polarisation and positive for another, and that is the widest of several such stretches. But to count as hyperbolic it has to be larger in size than ε₂ in both, and no such range is 0.05 eV wide. Within that stretch it comes nearest at 5.92 eV, where ε is 0.82 + 6.6i across c and −1.6 + 7.9i along c."]}, "run_times": {"this_property": ["r²SCAN single point with independent-particle optics (6 atoms, 576 k-points, 89 bands, k·p interpolation between the k-points): 68 s on 4 vCPUs (AMD EPYC)."]}}